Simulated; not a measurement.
{"formula": "Ca2BiCrO6", "space_group": "P2_1/m", "property": "electric field gradients and quadrupole couplings", "method": {"name": "r²SCAN+U (U = 1 eV on Cr)", "program": "dft", "known_error": "In our tests on 74 crystals, none a known magnet or with a U, 83 quadrupole couplings lay typically 10% from the measured ones, but small ones can be far off, and in four salts with nearly degenerate d orbitals Fe's Mössbauer splittings were mostly 1.6 to 3 times too large."}, "notes": ["The gradients are for atoms at rest. Vzz is the tensor's principal value of largest size. A coupling is the size of eQVzz/h, for the isotope's tabulated quadrupole moment Q (Stone, IAEA, INDC(NDS)-0833, 2021, and for Bi arXiv:2503.19488). A site's number counts its element's sites in the structure's order. The gradients are calculated with harder PAW data than usual, which can change the gradients at elements other than Bi by about a tenth.", "Spin–orbit coupling is left out, which can move the gradients at and beside Bi. In our tests it moved some heavy elements' by next to nothing, and Bi's in Bi₂Se₃ by over half.", "The gradients are those of the magnetic state, whose order, uneven filling of the orbitals or slight distortion can give a site a gradient or an asymmetry that the structure's symmetry forbids. Where it makes a site's atoms differ, the largest is given. An NQR line leaves out the hyperfine field of that order, which would split it.", "The remaining notes are on the crystal's structure and ground state.", "In our tests on oxides, the gap in r²SCAN with a U missed measured ones by 0.5 eV on average, and was about as often too wide as too narrow.", "r²SCAN+U can choose the wrong magnetic order, or give one to a crystal that really has none."], "values": {"sites": {"Ca1": {"Vzz_1e21_V_per_m2": -3.31, "asymmetry": 0.31, "isotope": "43Ca", "quadrupole_coupling_size_MHz": 3.26, "highest_NQR_line_MHz": 0.692}, "Ca2": {"Vzz_1e21_V_per_m2": -3.16, "asymmetry": 0.12, "isotope": "43Ca", "quadrupole_coupling_size_MHz": 3.11, "highest_NQR_line_MHz": 0.666}, "Cr": {"Vzz_1e21_V_per_m2": -1.59, "asymmetry": 0.1, "isotope": "53Cr", "quadrupole_coupling_size_MHz": 5.77, "highest_NQR_line_MHz": 2.89}, "Bi": {"Vzz_1e21_V_per_m2": 18.3, "asymmetry": 0.4, "Vzz_axis": "at 88° to its shortest bond (to O)", "isotope": "209Bi", "quadrupole_coupling_size_MHz": 187, "highest_NQR_line_MHz": 30.7}, "O1": {"Vzz_1e21_V_per_m2": 10.8, "asymmetry": 0.27, "isotope": "17O", "quadrupole_coupling_size_MHz": 6.68, "highest_NQR_line_MHz": 1.98}, "O2": {"Vzz_1e21_V_per_m2": 7.19, "asymmetry": 0.27, "isotope": "17O", "quadrupole_coupling_size_MHz": 4.45, "highest_NQR_line_MHz": 1.32}, "O3": {"Vzz_1e21_V_per_m2": 11.3, "asymmetry": 0.12, "isotope": "17O", "quadrupole_coupling_size_MHz": 7.0, "highest_NQR_line_MHz": 2.09}, "O4": {"Vzz_1e21_V_per_m2": 10.8, "asymmetry": 0.09, "isotope": "17O", "quadrupole_coupling_size_MHz": 6.69, "highest_NQR_line_MHz": 2.0}}}, "structure": {"cell": {"a": 5.441, "b": 7.956, "c": 5.654, "beta": 89.84}, "sites": [["Ca", "2e", 0.0198, 0.25, 0.4243], ["Ca", "2e", 0.4917, 0.25, 0.9542], ["Cr", "2a", 0, 0, 0], ["Bi", "2d", 0.5, 0, 0.5], ["O", "2e", 0.614, 0.25, 0.542], ["O", "2e", 0.9052, 0.25, 0.0328], ["O", "4f", 0.1912, 0.0554, 0.7034], ["O", "4f", 0.2983, 0.056, 0.1963]], "relaxed_in": "r²SCAN+U (U = 1 eV on Cr)", "starting_structure": "a guess, made by putting other elements into a known structure and scaling its cell"}, "ground_state": {"method": "r²SCAN+U", "program": "dft", "energy_above_hull_meV_per_atom": 117, "magnetic_order": "antiferromagnetic"}, "notes_on_the_results": {"notes": ["By Löwdin's projections, Bi's p orbital along the axis of Vzz holds 0.56 electrons, and the two across it 0.58 each on average. These counts move charge from anions to cations, so they compare only between sites with like neighbours, and to about 0.03 electron. In our tests an imbalance of under 0.2 electron followed the gradient poorly.", "The remaining notes are on the crystal's structure and ground state.", "The crystal lies 117 meV per atom above another structure of this formula, one from OQMD in space group Cmc2_1."]}, "run_times": {"this_property": ["r²SCAN+U single point with electric field gradients (20 atoms, 150 k-points, spin-polarised, 800 eV cutoff): 79 s on 16 vCPUs (AMD EPYC).", "r²SCAN+U single point (20 atoms, 150 k-points, spin-polarised): 43 s on 16 vCPUs (AMD EPYC).", "Together these used 33 vCPU-minutes."]}}